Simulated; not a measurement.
{"material": "amorphous SiO₂/largely crystalline HfO₂ with an oxide layer of 50% Lu and 50% Nb", "family": "dipole layers between amorphous silica and largely crystalline hafnia", "design": {"dopant": "Nb", "codopant": "Lu", "share": 50}, "added_cations_1e14_per_cm2": {"Lu": 3.63, "Nb": 3.63}, "method": "Learned potentials made this structure. NEP89 quenched the two films, and PET-MAD relaxed them, and then, with every mass set to 25 u, melted the middle of the stack at 5000 K, held it at 3200 K for 4.5 ps, cooled it to 1400 K in 9 ps and then to 100 K, and relaxed it. r²SCAN at 500 eV (PAW, Γ point, dipole correction) then relaxed it for up to 12 steps, towards 0.12 eV/Å. Atoms tagged 0 stayed where the potentials put them, and those tagged 2 moved as one body. The undoped stacks' and crystalline oxides' values were calculated beforehand in the DFT code, with the same PAW files. A threshold shift is the vacuum step of a blank, which is the same stack with a layer of HfO₂, less this stack's.", "check_against_measurements": "This method missed its check: for six elements, differences between mean shifts were 0.32 V off, where 0.25 was allowed and predicting no change gives 0.44. That supports a large change's direction, and not its size. The other quantities are unchecked. No measured shift was compared for Lu. No measured shift was compared for Nb.", "limits": "There is no silicon channel, gate metal or fixed charge, and the layer was put at the interface by hand. The potentials have no explicit long-range electrostatics. PET-MAD's energies favour large dipoles more than r²SCAN's do, so it probably exaggerates differences between layers. The slab's free faces can set its gap. The melt's height is fixed by an assumed volume for each oxide, which the added thickness mostly repeats.", "note": "This is one small glass. Its step scatters from glass to glass by 0.6 to 1.2 V, depending on the layer, so only the mean of many is a prediction. A state's shares are as the DFT code divides it among the atoms, and another division would give other shares.", "zero_of_the_shifts": "The blank only adds HfO₂ to HfO₂, which should shift nothing, yet its vacuum step lies 0.26 ± 0.05 V from that of the stack with no layer, for an unknown cause. So the zero of these shifts is unsure by about that much, and those from the blank were mostly more negative than the measured ones.", "threshold_shift_of_all_cells_V": {"mean": 0.104, "standard_error": 0.074, "cells": 128, "mean_from_the_stack_with_no_layer": 0.369}, "r2SCAN": {"vacuum_step_hafnia_less_silica_eV": -0.689, "slab_gap_eV": 3.137, "highest_filled_state_shares": {"Si": 0.0, "O": 0.94, "Hf": 0.05, "Nb": 0.0, "Lu": 0.0}, "lowest_empty_state_shares": {"Si": 0.0, "O": 0.32, "Hf": 0.02, "Nb": 0.64, "Lu": 0.01}, "threshold_shift_V": -0.912, "largest_force_left_eV_per_angstrom": 0.057, "dopants": {"Lu": {"effective_coordination_number": 5.95, "oxygen_bond_angstrom": 2.255, "share_of_its_oxygens_on_Si": 0.1, "share_of_its_oxygens_on_Hf": 0.81}, "Nb": {"effective_coordination_number": 4.02, "oxygen_bond_angstrom": 1.869, "share_of_its_oxygens_on_Si": 0.27, "share_of_its_oxygens_on_Hf": 0.33}}, "Si_O_Si_bridges": 42, "oxygens_on_one_Si": 12, "O_O_bonds": 0}, "structure_from_the_learned_potentials": {"cell_angstrom": [10.5, 10.5, 29.0], "elements": "Si Si Si Si O Si O O O O O O O O Si O Si O O O O Si Si O Si O Si Si O Si O Si O O Si O O Si Si O Si O O O Si O Si O O O O O O O O Si O O O Si O O O O O O Si O O O Si O O O O Hf Hf Hf O O Hf O Hf O Hf O O Hf O O Hf Hf O O Hf Hf O O Hf Hf O O O O Hf O O Hf O Hf O O Hf O O O O O O O Hf O O O O Hf Hf O O O O O Hf Hf O O O O O O O O Hf Hf O O Nb O O O O O O O Lu O O O O Lu Lu Nb Nb O O Nb Lu O", "tags": "101101010100101010011001100100000010100100011100110111110010110101011110122222222111122111122121111111221112212121212212111211212211122212122222111111111111111111111111", "positions_angstrom": [[7.91, 2.524, 12.561], [0.029, 0.477, 6.171], [4.202, 1.19, 10.991], [1.404, 1.03, 9.817], [0.359, 4.674, 5.532], [9.908, 3.337, 10.662], [9.82, 3.483, 7.554], [8.058, 1.087, 11.823], [0.684, 6.24, 7.741], [6.728, 3.46, 11.984], [0.181, 1.954, 5.519], [3.672, 9.9, 7.823], [0.3, 7.233, 10.06], [10.15, 7.222, 5.542], [4.51, 3.834, 9.468], [7.643, 7.976, 5.62], [10.382, 5.96, 9.14], [6.54, 6.491, 7.419], [8.519, 3.264, 5.251], [4.621, 10.277, 10.278], [10.36, 8.791, 14.594], [5.299, 6.483, 8.43], [2.772, 0.63, 7.221], [2.682, 4.424, 15.022], [8.095, 10.039, 11.398], [7.267, 3.893, 7.473], [9.726, 9.904, 8.692], [2.702, 4.714, 11.732], [4.418, 3.445, 7.922], [9.18, 8.419, 6.047], [9.658, 9.838, 5.371], [4.358, 3.107, 6.352], [4.987, 6.878, 5.34], [2.139, 1.494, 8.45], [6.855, 10.108, 16.698], [1.559, 10.446, 6.379], [7.116, 7.374, 13.733], [0.732, 6.16, 6.111], [6.57, 6.749, 5.83], [5.14, 7.968, 9.091], [3.713, 6.039, 6.002], [9.44, 8.628, 7.666], [3.912, 6.239, 7.606], [4.895, 2.404, 10.14], [4.013, 9.132, 9.281], [2.199, 6.245, 11.605], [8.556, 4.02, 8.428], [9.779, 0.637, 7.615], [6.179, 9.524, 18.098], [2.116, 1.605, 14.902], [2.232, 6.563, 5.61], [0.302, 2.046, 10.365], [5.402, 5.228, 9.499], [6.646, 9.459, 11.968], [8.528, 3.206, 9.801], [0.048, 9.278, 13.081], [7.074, 5.351, 5.18], [8.817, 5.601, 8.751], [9.414, 3.199, 12.221], [9.993, 3.36, 5.942], [0.211, 4.662, 10.141], [2.547, 1.07, 10.972], [3.708, 4.437, 5.654], [0.628, 10.104, 9.534], [3.584, 1.677, 6.263], [9.368, 5.612, 13.955], [7.146, 3.866, 5.848], [3.128, 4.201, 10.262], [2.744, 8.382, 10.01], [8.51, 9.925, 9.808], [1.627, 7.63, 10.944], [5.812, 2.971, 5.618], [1.235, 3.099, 19.644], [0.903, 6.66, 23.767], [7.906, 6.66, 23.76], [4.406, 0.041, 22.29], [6.155, 2.706, 23.39], [7.905, 0.043, 22.291], [6.155, 4.176, 21.997], [9.657, 6.705, 21.804], [9.654, 2.705, 23.397], [6.297, 6.894, 18.612], [5.933, 8.394, 19.827], [9.06, 8.017, 18.484], [9.774, 8.246, 16.484], [6.156, 6.704, 21.804], [9.656, 4.177, 22.006], [5.331, 3.237, 13.386], [0.378, 9.666, 17.426], [0.438, 0.39, 13.021], [6.22, 0.894, 19.311], [7.906, 5.291, 22.287], [7.901, 3.853, 23.817], [1.068, 5.667, 20.198], [0.906, 5.293, 22.293], [9.863, 9.714, 19.241], [1.869, 6.759, 14.645], [0.678, 8.553, 20.085], [2.135, 7.38, 19.958], [3.086, 2.936, 16.376], [3.992, 4.789, 12.779], [4.728, 2.296, 19.498], [2.652, 1.457, 21.807], [2.654, 9.429, 22.006], [4.43, 5.998, 18.191], [1.011, 0.48, 20.159], [9.665, 4.29, 18.728], [0.903, 0.043, 22.293], [6.157, 1.454, 21.807], [6.098, 3.952, 19.795], [2.651, 6.708, 21.809], [3.239, 4.226, 17.877], [4.405, 5.292, 22.288], [6.027, 4.414, 17.853], [4.407, 6.658, 23.763], [4.57, 1.525, 12.529], [9.654, 9.428, 22.001], [4.406, 3.851, 23.816], [7.792, 10.172, 20.121], [6.156, 9.426, 22.0], [9.628, 2.679, 19.82], [4.123, 7.751, 19.543], [7.674, 5.145, 20.201], [0.904, 1.411, 23.768], [9.678, 1.297, 18.434], [1.162, 4.848, 18.34], [2.655, 2.705, 23.393], [6.184, 4.803, 14.568], [7.904, 9.102, 23.818], [0.902, 9.103, 23.818], [2.392, 6.544, 18.164], [0.021, 6.212, 16.924], [2.568, 1.674, 19.652], [2.654, 7.956, 23.394], [4.406, 9.1, 23.817], [0.905, 3.854, 23.82], [6.615, 1.186, 17.195], [7.905, 1.411, 23.767], [4.73, 10.269, 20.168], [4.404, 1.409, 23.762], [2.655, 4.178, 22.004], [9.654, 1.456, 21.81], [6.155, 7.954, 23.39], [9.654, 7.955, 23.39], [1.668, 3.653, 12.465], [7.537, 2.45, 19.687], [5.986, 8.715, 13.616], [1.195, 8.537, 12.203], [9.164, 9.181, 12.247], [8.316, 4.541, 16.25], [4.507, 5.165, 20.148], [10.276, 2.655, 14.678], [8.411, 9.856, 16.47], [8.003, 7.132, 16.197], [8.295, 5.948, 18.201], [7.333, 2.366, 14.09], [4.41, 7.753, 13.552], [0.992, 3.453, 16.766], [6.075, 9.683, 15.286], [6.75, 3.095, 16.184], [0.439, 1.25, 16.711], [3.524, 6.145, 14.544], [1.016, 2.101, 13.511], [2.447, 1.385, 17.65], [4.353, 6.439, 16.152], [7.824, 5.79, 14.887], [0.5, 5.006, 15.215], [4.806, 2.676, 15.345]]}, "structure_after_r2SCAN": {"cell_angstrom": [10.5, 10.5, 29.0], "elements": "Si Si Si Si O Si O O O O O O O O Si O Si O O O O Si Si O Si O Si Si O Si O Si O O Si O O Si Si O Si O O O Si O Si O O O O O O O O Si O O O Si O O O O O O Si O O O Si O O O O Hf Hf Hf O O Hf O Hf O Hf O O Hf O O Hf Hf O O Hf Hf O O Hf Hf O O O O Hf O O Hf O Hf O O Hf O O O O O O O Hf O O O O Hf Hf O O O O O Hf Hf O O O O O O O O Hf Hf O O Nb O O O O O O O Lu O O O O Lu Lu Nb Nb O O Nb Lu O", "tags": "101101010100101010011001100100000010100100011100110111110010110101011110122222222111122111122121111111221112212121212212111211212211122212122222111111111111111111111111", "positions_angstrom": [[8.081, 2.536, 12.468], [0.029, 0.477, 6.171], [4.278, 1.203, 10.977], [1.444, 1.035, 9.834], [0.359, 4.674, 5.532], [9.987, 3.381, 10.625], [9.82, 3.483, 7.554], [8.314, 1.13, 11.717], [0.684, 6.24, 7.741], [6.881, 3.427, 11.86], [0.181, 1.954, 5.519], [3.672, 9.9, 7.823], [0.308, 7.26, 10.036], [10.15, 7.222, 5.542], [4.558, 3.827, 9.454], [7.643, 7.976, 5.62], [10.38, 5.982, 9.131], [6.54, 6.491, 7.419], [8.519, 3.264, 5.251], [4.647, 10.276, 10.267], [10.669, 8.855, 14.447], [5.299, 6.483, 8.43], [2.772, 0.63, 7.221], [3.035, 4.527, 14.862], [8.222, 10.078, 11.355], [7.267, 3.893, 7.473], [9.726, 9.904, 8.692], [2.841, 4.781, 11.671], [4.418, 3.445, 7.922], [9.18, 8.419, 6.047], [9.658, 9.838, 5.371], [4.358, 3.107, 6.352], [4.987, 6.878, 5.34], [2.139, 1.494, 8.45], [7.319, 10.237, 16.495], [1.559, 10.446, 6.379], [7.338, 7.466, 13.559], [0.732, 6.16, 6.111], [6.57, 6.749, 5.83], [5.18, 7.976, 9.074], [3.713, 6.039, 6.002], [9.44, 8.628, 7.666], [3.912, 6.239, 7.606], [4.972, 2.394, 10.093], [4.057, 9.141, 9.254], [2.326, 6.293, 11.48], [8.556, 4.02, 8.428], [9.779, 0.637, 7.615], [6.695, 9.644, 17.902], [2.447, 1.689, 14.667], [2.232, 6.563, 5.61], [0.4, 2.101, 10.381], [5.435, 5.228, 9.488], [6.756, 9.586, 11.89], [8.599, 3.194, 9.787], [0.218, 9.345, 12.943], [7.074, 5.351, 5.18], [8.817, 5.601, 8.751], [9.537, 3.299, 12.186], [9.993, 3.36, 5.942], [0.272, 4.694, 10.089], [2.615, 1.101, 10.969], [3.708, 4.437, 5.654], [0.621, 10.135, 9.551], [3.584, 1.677, 6.263], [9.74, 5.794, 13.695], [7.146, 3.866, 5.848], [3.165, 4.17, 10.213], [2.758, 8.383, 9.871], [8.502, 9.912, 9.755], [1.687, 7.645, 10.842], [5.812, 2.971, 5.618], [1.718, 3.19, 19.457], [1.456, 6.766, 23.534], [8.46, 6.766, 23.527], [4.959, 0.147, 22.056], [6.708, 2.812, 23.157], [8.459, 0.149, 22.058], [6.709, 4.282, 21.764], [10.211, 6.811, 21.571], [10.208, 2.811, 23.163], [6.792, 7.004, 18.364], [6.463, 8.484, 19.602], [9.476, 8.139, 18.307], [10.201, 8.333, 16.334], [6.71, 6.81, 21.571], [10.21, 4.283, 21.773], [5.52, 3.326, 13.283], [0.82, 9.746, 17.244], [0.589, 0.442, 12.862], [6.738, 1.002, 19.105], [8.459, 5.397, 22.054], [8.455, 3.959, 23.584], [1.611, 5.762, 19.984], [1.459, 5.399, 22.059], [10.362, 9.801, 19.088], [2.142, 6.86, 14.545], [1.191, 8.608, 19.861], [2.673, 7.482, 19.729], [3.435, 3.012, 16.203], [4.207, 4.876, 12.605], [5.244, 2.396, 19.28], [3.206, 1.563, 21.574], [3.208, 9.535, 21.773], [4.931, 6.11, 17.963], [1.583, 0.534, 19.942], [10.162, 4.4, 18.508], [1.457, 0.149, 22.06], [6.711, 1.56, 21.574], [6.608, 4.061, 19.578], [3.205, 6.814, 21.576], [3.71, 4.294, 17.675], [4.959, 5.398, 22.055], [6.532, 4.561, 17.642], [4.96, 6.764, 23.529], [4.681, 1.592, 12.488], [10.208, 9.534, 21.768], [4.96, 3.957, 23.582], [8.324, 10.289, 19.915], [6.71, 9.532, 21.767], [10.107, 2.83, 19.643], [4.648, 7.862, 19.29], [8.205, 5.241, 19.966], [1.458, 1.517, 23.534], [10.18, 1.385, 18.318], [1.653, 4.949, 18.145], [3.209, 2.811, 23.16], [6.574, 4.873, 14.344], [8.457, 9.208, 23.584], [1.456, 9.209, 23.585], [2.883, 6.637, 17.939], [0.439, 6.308, 16.759], [3.069, 1.784, 19.432], [3.208, 8.062, 23.161], [4.959, 9.206, 23.583], [1.459, 3.96, 23.587], [7.103, 1.315, 16.986], [8.459, 1.517, 23.533], [5.275, 10.354, 19.956], [4.958, 1.515, 23.528], [3.209, 4.284, 21.77], [10.208, 1.562, 21.577], [6.709, 8.06, 23.157], [10.208, 8.061, 23.157], [1.798, 3.8, 12.463], [8.043, 2.566, 19.472], [6.187, 8.805, 13.531], [1.349, 8.6, 12.072], [9.297, 9.204, 12.174], [8.807, 4.641, 15.942], [5.026, 5.275, 19.919], [10.539, 2.625, 14.593], [8.87, 9.99, 16.235], [8.428, 7.227, 15.97], [8.776, 6.025, 17.957], [7.553, 2.348, 13.981], [4.61, 7.871, 13.391], [1.391, 3.529, 16.587], [6.433, 9.778, 15.169], [7.165, 3.23, 15.983], [0.809, 1.306, 16.54], [3.797, 6.266, 14.401], [1.242, 2.123, 13.364], [2.856, 1.461, 17.441], [4.766, 6.56, 15.934], [8.194, 5.931, 14.626], [0.766, 5.038, 15.05], [5.176, 2.781, 15.236]]}, "run_times": ["melt and quench of 2 cells with the learned potential PET-MAD, 64 runs (168 atoms): 2,389 to 7,216 s each on 4 vCPUs (AMD EPYC, Intel Xeon).", "r²SCAN relaxation, 128 runs (168 atoms): 129 to 948 s each on 16 vCPUs (AMD EPYC, Intel Xeon).", "HSE06 single point, 4 runs (168 atoms): 418 to 875 s each on 16 vCPUs (AMD EPYC, Intel Xeon)."]}